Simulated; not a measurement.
{"formula": "Ti5VS10", "space_group": "P-1", "property": "magnetic moments under pressure", "method": {"name": "r²SCAN, from cells of slightly less and more volume with the shape and atoms relaxed, at 0 K", "program": "dft", "known_error": "In our tests of r²SCAN on three strongly magnetic metals, the net moment's fall with pressure was within 12% of the measured one in two of them, but three times too small in YFe₂, and in 29 crystals whose d ln m/d ln V was 1 or more, another meta-GGA found no magnetic order in half, and typically differed by a factor of two in the rest."}, "notes": ["The remaining notes are on the crystal's structure and ground state.", "Without a U, r²SCAN can turn an insulating sulfide or selenide with moments into a metal, as r²SCAN did GaV₄S₈ in our tests, though most such metals had no gap in HSE06 either.", "r²SCAN can give a metal moments that are too large, or that the real one lacks, and can choose the wrong order."], "values": {"log_moment_slope_with_log_volume": 4.04, "hydrostatic_bulk_modulus_GPa": 54.3}, "structure": {"cell": {"a": 5.916, "b": 6.787, "c": 8.314, "alpha": 107.07, "beta": 110.89, "gamma": 89.96}, "sites": [["Ti", "1a", 0, 0, 0], ["Ti", "2i", 0.1977, 0.3991, 0.4021], ["Ti", "2i", 0.3937, 0.8066, 0.7897], ["V", "1e", 0.5, 0.5, 0], ["S", "2i", 0.0829, 0.7449, 0.4982], ["S", "2i", 0.1201, 0.6556, 0.8983], ["S", "2i", 0.2868, 0.1514, 0.9024], ["S", "2i", 0.3106, 0.055, 0.2963], ["S", "2i", 0.4845, 0.5441, 0.3001]], "relaxed_in": "r²SCAN", "starting_structure": "a guess, made by putting other elements into another crystal's structure, and relaxing or resizing it with learned potentials"}, "ground_state": {"method": "r²SCAN", "program": "dft", "energy_above_hull_meV_per_atom": 2, "magnetic_order": "antiferromagnetic"}, "notes_on_the_results": {"notes": ["With 2% less and more volume (steps of 0.02 in ln V), and the shape and atoms relaxed, in the same magnetic order, the pressure changes by +1.17 and −1.01 GPa, which is a bulk modulus of 54.3 GPa. Each 1% of volume changes a by 0.21%, b by 0.45% and c by 0.40%, and the angles too.", "The integral of the spin density's size, which is 0.22 μB per atom, changes by −6.78% when squeezed and by +9.37% when stretched, so d ln m/d ln V is 4.04."]}, "run_times": {"this_property": ["r²SCAN relaxation in a fixed cell, 11 runs (32 atoms, 180 k-points, spin-polarised): from 1.8 min (4 steps) to 4.6 min (6 steps) on 16 vCPUs (AMD EPYC), summing to 38 min."]}}